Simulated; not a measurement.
{"formula": "Mg3CdTe4", "space_group": "P-43m", "property": "a dopant's or impurity's charge states, levels and formation energy", "of": {"defect": "Be on Mg's site"}, "series": ["Guests on Mg's site in Mg3CdTe4 (P-43m)", "Be on Mg's site in different crystals"], "results": {"r²SCAN+rVV10": {"method": {"name": "r²SCAN+rVV10 supercell at one k-point, searched from several starting structures in PBEsol, corrected for its size, and set against HSE06's band edges, with the energies of the states that are stable or nearly so from a larger supercell of 96 atoms", "program": "VASP 6.6.1 for the supercells and the alignment of the band edges, and our DFT code for the host's permittivities, gap in HSE06 and competing phases, with our own scripts for the search, the relaxations and the size correction", "known_error": "As it's run here, against 16 measured levels of s and p elements on a site (12 in Si or Ge), this method was 0.09 eV off on average, or 7% of the gap (34% at worst), where guessing mid-gap is 31% off. That passed our mark. It gave no value for 2 more. The tests of the method as it's run here weren't blind: the calculation, and our rules for which values count, were refined after results on those cases had been seen, though nothing was fitted to them. Formation energies were checked only for 8 interstitial 3d metals in Si, and were 0.43 eV (16%) from measured ones on average, and mostly too low.", "formation_energies": "They are VASP's, all shifted by under 0.01 eV, which is our DFT code's difference from it on single points at a charge of 0, each with its own elements. That is because VASP's PAW files here are lighter."}, "values": {"host_band_gap_in_HSE06_eV": 2.75, "stable_charges": [0], "transition_levels": [], "formation_energy_with_fermi_level_at_valence_band_top_eV": {"+2": 0.58, "0": 0.33}, "formation_energy_with_fermi_level_in_mid_gap_eV": 0.33, "growth_for_these_energies": {"favours_the_defect": "most", "chemical_potentials_from_elements_at_0_K_eV": {"Be": 0.0, "Mg": -1.14}, "in_equilibrium_with": ["solid BeTe from the Materials Project", "solid MgTe from the Materials Project"]}}, "bader_charges": {"method": "Bader's partition of r²SCAN+rVV10's density in our DFT code, on VASP's structures and spins, in units of e. They are usually much smaller than formal charges.", "by_the_cell's_charge": {"0": {"guest": 1.57, "atom_that_it_replaces": 1.6, "nearest_neighbours": [{"element": "Te", "count": 4, "mean_charge": -1.34, "in_the_perfect_crystal": -1.36}]}}}, "second_code": {"method": "Our DFT code repeated the stable states in r²SCAN+rVV10 as single points on VASP's structures and spins, with its own PAW files and its own energies of the elements. It then searched each for a lower electronic state, with the spin free and the atoms held. The structures, the band edges, any change in a larger supercell and any hydrogen-like estimate are taken from the first calculation, so those aren't checked.", "formation_energy_from_the_elements_in_mid_gap": {"VASP_eV": 1.47, "dft_eV": 1.47, "difference_as_percent": -0.1}, "search_by_charge": {"0": "It found no state more than 0.05 eV lower."}}}, "HSE06": {"method": {"name": "HSE06 supercell at one k-point, with the atoms relaxed from where r²SCAN+rVV10 left them after a search in PBEsol, and corrected for its size, with r²SCAN+rVV10's changes of energy in a larger supercell of 96 atoms", "program": "Our DFT code, after the semilocal runs in VASP 6.6.1, with our own scripts for the search, the relaxations and the size correction", "known_error": "As it's run here, against 18 measured levels of s and p elements on a site (13 in Si or Ge), this method was 0.08 eV off on average, or 9% of the gap (36% at worst), and mostly too high, where guessing mid-gap is 32% off. That passed our mark. The tests of the method as it's run here weren't blind: the calculation, and our rules for which values count, were refined after results on those cases had been seen, though nothing was fitted to them."}, "values": {"host_band_gap_eV": 2.75, "stable_charges": [0], "transition_levels": []}}, "DD-RSH-CAM": {"method": {"name": "DD-RSH-CAM supercell at one k-point, with the atoms relaxed from where r²SCAN+rVV10 left them after a search in PBEsol, and corrected for its size, with r²SCAN+rVV10's changes of energy in a larger supercell of 96 atoms", "program": "Our DFT code, after the semilocal runs in VASP 6.6.1, with our own scripts for the search, the relaxations and the size correction", "known_error": "As it's run here, against 16 measured levels of s and p elements on a site (13 in Si or Ge), this method was 0.10 eV off on average, or 10% of the gap (42% at worst), and mostly too high, where guessing mid-gap is 31% off. That passed our mark. It gave no value for 2 more. The tests of the method as it's run here weren't blind: the calculation, and our rules for which values count, were refined after results on those cases had been seen, though nothing was fitted to them."}, "values": {"host_band_gap_eV": 3.36, "stable_charges": [2, 0], "further_charges_may_be_stable": true, "transition_levels": [{"charges": "+2/0", "above_valence_band_eV": 0.21, "below_conduction_band_eV": 3.14}]}}}, "agreement": "The functionals r²SCAN+rVV10, HSE06 and DD-RSH-CAM disagree on whether this defect can turn positive (a donor level): in r²SCAN+rVV10 and HSE06 it is stable at a charge of 0; in DD-RSH-CAM at +2 and 0. A level counts here however deep it is, and needn't dope the crystal. Further charges may be stable in DD-RSH-CAM. No level has a value in two of them. These results aren't independent: the hybrids start from r²SCAN+rVV10's structures and spins, or from each other's, and try no other charge, and r²SCAN+rVV10 takes HSE06's band edges.", "formation_energy_from_the_elements_in_mid_gap": {"about": "The guest comes from its element at 0 K, and any atom that it replaces returns to its own, so no compound limits their chemical potentials. The Fermi level is in the middle of HSE06's gap, and each method has its own lowest charge there. The elements have r²SCAN's structures and magnetic orders in each method, but for weak moments and moves worth under 0.05 eV, and any change that r²SCAN found in a larger supercell is added in each. Unless it's noted otherwise, the r²SCAN and rev-vdW-DF2 values are VASP's, shifted by our DFT code's difference from it on single points in r²SCAN. The HSE06 value comes from the same code and supercells as its levels, with no dispersion forces. The rev-vdW-DF2 value comes from single points in VASP on r²SCAN's structures and spins, at each charge within 0.5 eV of the lowest in r²SCAN. HSE06's and rev-vdW-DF2's formation energies haven't been checked against measurements.", "r²SCAN+rVV10": {"program": "VASP, shifted towards our DFT code", "charge": 0, "energy_eV": 1.47}, "HSE06": {"program": "our DFT code", "charge": 0, "energy_eV": 1.36, "by_charge_with_fermi_level_at_valence_band_top_eV": {"0": 1.36}}, "rev-vdW-DF2": {"program": "VASP, shifted towards our DFT code", "charge": 0, "energy_eV": 1.24}, "agreement": {"on_the_sign": "they agree", "spread_eV": 0.23, "spread_as_percent_of_the_mean_size": 17}}, "explaining_quantities": {"about": "These are for the first supercell, and the charges that came out stable, except those whose energy is only an estimate. Each functional relaxes from the last one's structure, and stops once it's predicted to gain under 8 meV more (16 in r²SCAN, after its first step), so distances may be a few hundredths of an Å off its own minimum, or still the last one's. One k-point can split bonds that should be equal, by as much as 6% for a soft centre in a narrow gap, and so a splitting of that size doesn't show a real distortion. A guest's move off its site may be false too. Orbitals are Kohn–Sham ones at the supercell's one k-point, which misses the band edges, and count from that functional's own valence-band top with no correction for the cell's charge, so they aren't transition levels. The nearest atoms needn't all be bonded.", "host_band_edges_on_r²SCAN+rVV10's_structure_with_the_mean_potentials_aligned": {"r²SCAN+rVV10": {"valence_band_top_eV": 0.0, "conduction_band_bottom_eV": 2.4}, "HSE06": {"valence_band_top_eV": -0.29, "conduction_band_bottom_eV": 2.46}}, "host_static_permittivity_in_r²SCAN_principal_values": [7.9, 7.9, 7.9], "r²SCAN+rVV10": {"moments_and_shares": "within VASP's atomic spheres", "nearest_atoms_of_the_replaced_atom_Å": {"Te": [2.79, 2.78, 2.79, 2.79]}, "by_charge": {"0": {"no_atom_moved_in_this_functional": true, "nearest_atoms_Å": {"Te": [2.49, 2.49, 2.49, 2.5]}, "guest_off_its_site_Å": 0.0, "largest_move_of_a_host_atom_Å": 0.29, "the_cell's_moment_μB": 0, "highest_filled_orbital": {"eV": -0.22, "percent_on_the_guest": 0}, "lowest_empty_orbital": {"eV": 3.08, "percent_on_the_guest": 2}}}}, "HSE06": {"moments_and_shares": "Hirshfeld's and Voronoi's, in our DFT code", "nearest_atoms_of_the_replaced_atom_Å": {"Te": [2.79, 2.78, 2.79, 2.79]}, "by_charge": {"0": {"no_atom_moved_in_this_functional": true, "nearest_atoms_Å": {"Te": [2.49, 2.49, 2.49, 2.5]}, "guest_off_its_site_Å": 0.0, "largest_move_of_a_host_atom_Å": 0.29, "the_cell's_moment_μB": 0, "highest_filled_orbital": {"eV": -0.24, "percent_on_the_guest": 0}, "lowest_empty_orbital": {"eV": 3.53, "percent_on_the_guest": 3}}}}, "DD-RSH-CAM": {"moments_and_shares": "Hirshfeld's and Voronoi's, in our DFT code", "nearest_atoms_of_the_replaced_atom_Å": {"Te": [2.78, 2.78, 2.78, 2.78]}, "by_charge": {"+2": {"nearest_atoms_Å": {"Te": [2.39, 2.4, 2.52, 2.55]}, "guest_off_its_site_Å": 0.39, "largest_move_of_a_host_atom_Å": 0.88, "the_cell's_moment_μB": 0, "highest_filled_orbital": {"eV": -0.35, "percent_on_the_guest": 0}, "lowest_empty_orbital": {"eV": 2.4, "percent_on_the_guest": 2}}, "0": {"no_atom_moved_in_this_functional": true, "nearest_atoms_Å": {"Te": [2.49, 2.49, 2.49, 2.49]}, "guest_off_its_site_Å": 0.0, "largest_move_of_a_host_atom_Å": 0.29, "the_cell's_moment_μB": 0, "highest_filled_orbital": {"eV": -0.24, "percent_on_the_guest": 0}, "lowest_empty_orbital": {"eV": 4.16, "percent_on_the_guest": 3}}}}}, "structure": {"host": {"relaxed_in": "r²SCAN+rVV10", "relaxed_by": "our DFT code", "cell": {"a": 6.458}, "sites": [["Mg", "3c", 0, 0.5, 0.5], ["Cd", "1a", 0, 0, 0], ["Te", "4e", 0.2529, 0.2529, 0.2529]], "starting_structure": "an ordered model of a disordered alloy, made by putting other elements into a structure from the Materials Project or the Crystallography Open Database and relaxing it with the learned potential PET-OMat"}, "defect_in_r²SCAN+rVV10": {"supercell_vectors_Å": [[6.458, -6.458, 6.458], [6.458, -6.458, -6.458], [6.458, 12.917, 0.0]], "the_16_nearest_atoms_from_the_guest_by_charge_Å": {"0": [["Te", 1.47, 1.42, 1.43], ["Te", -1.48, 1.43, -1.41], ["Te", -1.47, -1.42, 1.43], ["Te", 1.47, -1.43, -1.42], ["Cd", -0.02, 3.15, 3.15], ["Cd", 0.01, -3.16, 3.14], ["Cd", -0.01, 3.16, -3.16], ["Cd", 0.01, -3.16, -3.16], ["Mg", 3.17, -0.02, 3.17], ["Mg", -3.17, 0.0, -3.16], ["Mg", 3.17, 3.16, 0.0], ["Mg", 3.16, -0.01, -3.17], ["Mg", -3.17, -3.17, 0.0], ["Mg", -3.17, 0.01, 3.16], ["Mg", 3.17, -3.18, 0.01], ["Mg", -3.18, 3.18, 0.01]]}}}, "notes": {"on all the methods": ["Charges from +2 to −2 were calculated, in a supercell of 48 atoms whose images lie 11.2 Å apart. There, at one mean-value k-point, away from Γ, VASP relaxed 34 defect structures with PBEsol, and then, with r²SCAN+rVV10, the best at each charge that the defect held. A relaxation stops, often at its first step in the second functional, once it is predicted to gain under 4 meV more in the first or 8 meV in the second (16 after its first step), and that gain is counted. One that runs out of steps may have up to 50 meV left. The size correction (after Kumagai and Oba) uses a static permittivity of 7.9. Of the structures in PBEsol, 16 began from random distortions, at charges of +2 and 0, and eleven of these came to no usable end. Where PBEsol left other forms near the best there, the lowest few were relaxed in r²SCAN+rVV10 too. Last, one in PBEsol began from the best structure of a nearby charge. That stage found no clearly lower state that is counted.", "An electron that might trap itself beside it wasn't sought.", "Only the nearest neighbours are listed, so longer bonds may be left out.", "Every value leaves out spin–orbit coupling, which in r²SCAN+rVV10 narrows the host's gap by 0.26 eV (11%).", "The host was relaxed with its symmetry kept. On a coarser k-mesh that both codes took, VASP's gap with the supercell's PAW files differs from our DFT code's in HSE06 by −0.081 eV (−3.0%), and in DD-RSH-CAM by −0.085 eV (−2.5%). The conduction-band bottom is set by our DFT code's gap, so depths below it from VASP's cells would change by as much against VASP's own.", "DD-RSH-CAM's share of exact exchange comes from the electronic permittivity in r²SCAN, and wasn't made self-consistent. Fitted to the screening in the random-phase approximation on r²SCAN's bands, its inverse range is 1.11 Å⁻¹.", "The search can still miss a lower structure. In 91 settled defects of a random sample, twelve further random starting structures at each charge that they held lowered the least energy at some Fermi level by over 0.1 eV in 11, in r²SCAN's first supercell. The median of those falls was 0.4 eV (17% of the gap), and the largest 1.9 eV. Counting unstable charges too, 27 of 424 states fell by over 0.1 eV. This record's values include no such further random structures.", "To scale any error here, 0.1 eV is 3.6% of this crystal's gap in HSE06. The tests and other runs of ours that the methods' notes cite mostly used earlier builds of the programs."], "on r²SCAN+rVV10": ["Aligned by the mean electrostatic potential, HSE06's valence-band top lies 0.29 eV below r²SCAN+rVV10's, and its conduction-band bottom 0.06 eV above r²SCAN+rVV10's, whose gap is 2.40 eV with the supercell's settings. Unless it is said below, a deep level stays put while those edges move, so its depth changes by that edge's shift.", "With r²SCAN+rVV10, VASP also relaxed the states that are stable or nearly so in a larger supercell, of 96 atoms whose images lie 15.8 Å apart, and corrected them likewise. That changed their energies by −0.02 eV at +2 and 0.00 eV at 0. The results include those changes, while the structures are the first cell's. Any other charge takes the change of the nearest one that was repeated. Counting from the valence-band top, the first cell alone gave no level in the gap.", "The defect is neutral at every Fermi level, with no level in the gap. No positive state was found to be stable in the gap (though the crossing (+2/0) lies only 0.13 eV inside the valence band).", "At a charge of 0, it has 4 Te at 2.49 Å, where Mg had 4 Te at 2.79 Å.", "At a charge of +2 it or the atoms near it can rearrange, but the best such structure that was found misses being stable by 0.25 eV where it comes nearest: it has 4 Te at 2.40 to 2.55 Å, where Mg had 4 Te at 2.79 Å, and lies 0.4 Å off the site, and 2 Te atoms have moved 0.8 to 0.9 Å towards the defect's site, and two Te have formed a bond of 2.84 Å.", "These energies put the crystal 1 meV per atom above its competing phases of other formulas, which is within the functional's error, so it is taken as level with them, which narrows the chemical potentials' range or fixes them.", "HSE06 often makes so wide a gap too narrow, by a few tenths of an eV or, in the widest, by over 2 eV, so levels may lie further from one edge or both than is given, and one just inside the true gap may be missed. The edges' error also passes into the formation energies of charged states, and of those with a shallow or localised carrier.", "The chemical potentials rest on energies at 0 K in r²SCAN+rVV10, by our DFT code, of the elements, the host and any competing phases, each relaxed within its symmetry and searched for lower magnetic states in small cells. Those phases were picked from lists of known and predicted crystals by earlier calculations and learned potentials' estimates, so one may have been missed. Unmeasured cells that seem to be only the host with a little of the guest weren't counted.", "The formation energy depends only on the difference between the two chemical potentials, and other pairs may give the same."], "on HSE06": ["Our DFT code then relaxed the perfect cell and two of the defect's structures in HSE06, on the same lattice but without dispersion forces. The perfect cell's atoms hardly moved. The valence-band top and the gap of 2.75 eV are HSE06's by our DFT code for the crystal's own cell, whose atoms were relaxed likewise, but on a k-mesh and with its symmetry kept. That hardly changed the gap.", "At each structure's end our DFT code searched for a lower electronic state, with the net spin free. The atoms were held in that search, so it can miss a state that is lower only once they have moved. For the states that count it found none more than 0.03 eV lower.", "With r²SCAN+rVV10, VASP also relaxed the states that are stable or nearly so in a larger supercell, of 96 atoms whose images lie 15.8 Å apart, and corrected them likewise. That changed their energies by −0.02 eV at +2 and 0.00 eV at 0. HSE06 wasn't run in that cell, and its energies at those charges are given the same changes. Any other charge takes the change of the nearest one that was repeated.", "The defect is neutral at every Fermi level, with no level found in the gap. No positive state was found to be stable in the gap (though the crossing (+2/0) lies only 0.05 eV inside the valence band). No negative state was found to be stable in the gap.", "Counting from the valence-band top, the study from r²SCAN+rVV10's energies, in the same gap, has no level in the gap.", "At a charge of 0, it has 4 Te at 2.49 Å, where Mg had 4 Te at 2.79 Å.", "At a charge of +2 it can rearrange, but the best such structure that was found misses being stable by 0.10 eV where it comes nearest: it has 4 Te at 2.39 to 2.54 Å, where Mg had 4 Te at 2.79 Å, and lies 0.4 Å off the site, and 2 Te atoms have moved 0.9 Å towards the defect's site, and two Te have formed a bond of 2.78 Å.", "The defect's own relaxation in HSE06 gained 0.02 eV at +2 and 0.00 eV at 0.", "HSE06 often makes so wide a gap too narrow, by a few tenths of an eV or, in the widest, by over 2 eV, so levels may lie further from one edge or both than is given, and one just inside the true gap may be missed."], "on DD-RSH-CAM": ["Our DFT code then relaxed the perfect cell and two of the defect's structures in DD-RSH-CAM, on the same lattice but without dispersion forces. The perfect cell's atoms moved by up to 0.01 Å, which gained 0.00 eV, and the defect's structures were given the same moves beforehand. The valence-band top and the gap of 3.36 eV are DD-RSH-CAM's by our DFT code for the crystal's own cell, whose atoms were relaxed likewise, but on a k-mesh and with its symmetry kept. That narrowed the gap by 0.01 eV. DD-RSH-CAM's share of exact exchange falls from 100% at short range to 18% at long range, which is the inverse of the crystal's electronic permittivity, and is half way between at 0.4 Å.", "At each structure's end our DFT code searched for a lower electronic state, with the net spin free. The atoms were held in that search, so it can miss a state that is lower only once they have moved. For the states that count it found none more than 0.03 eV lower.", "With r²SCAN+rVV10, VASP also relaxed the states that are stable or nearly so in a larger supercell, of 96 atoms whose images lie 15.8 Å apart, and corrected them likewise. That changed their energies by −0.02 eV at +2 and 0.00 eV at 0. DD-RSH-CAM wasn't run in that cell, and its energies at those charges are given the same changes. Any other charge takes the change of the nearest one that was repeated.", "As the Fermi level rises through the gap, the defect's charge goes from +2 to 0. (+2/0) lies 0.21 eV above the valence-band top and 3.14 eV below the conduction-band bottom. It takes more than one electron at once, and there the charge +1 lies at most 0.21 eV higher (which is what a free hole adds to the charge of 0), so the size of any negative U isn't known. No negative state was found to be stable in the gap.", "Counting from the valence-band top, the study from r²SCAN+rVV10's energies, in HSE06's gap of 2.8 eV, has no level in the gap.", "At a charge of 0, it has 4 Te at 2.49 Å, where Mg had 4 Te at 2.78 Å. At a charge of +2, it has 4 Te at 2.39 to 2.55 Å, where Mg had 4 Te at 2.78 Å, and lies 0.4 Å off the site, and 2 Te atoms have moved 0.9 Å towards the defect's site, and two Te have formed a bond of 2.77 Å.", "The defect's own relaxation in DD-RSH-CAM gained 0.02 eV at +2 and 0.00 eV at 0.", "That near the valence-band top, and at so high a charge, (+2/0) may not lie in the gap at all, given the error of the correction for the cell's size.", "This Be has no valence electron left to give once the defect's charge is 0, so at +2 the further holes are on the host's atoms."]}, "run_times": ["HSE06 single point, with a search for lower states, in our DFT code (48 atoms): 160 s on 8 vCPUs (AMD EPYC).", "HSE06 relaxation, with a search for lower states, in our DFT code, 3 runs (48 atoms): 78 to 610 s each on 8 vCPUs (AMD EPYC, Intel Xeon).", "HSE06 band edges of the host in our DFT code (8 atoms): 6 s on 16 vCPUs (AMD EPYC).", "HSE06 relaxation of the host's own cell in our DFT code (8 atoms): 12 s on 8 vCPUs (Intel Xeon).", "HSE06 band edges of the host in our DFT code (8 atoms): 13 s on 8 vCPUs (Intel Xeon).", "DD-RSH-CAM single point, with a search for lower states, in our DFT code (48 atoms): 216 s on 8 vCPUs (AMD EPYC).", "DD-RSH-CAM relaxation, with a search for lower states, in our DFT code, 3 runs (48 atoms): 153 to 726 s each on 8 vCPUs (AMD EPYC, Intel Xeon).", "DD-RSH-CAM band edges of the host in our DFT code (8 atoms): 9 s on 16 vCPUs (AMD EPYC).", "DD-RSH-CAM relaxation of the host's own cell in our DFT code (8 atoms): 51 s on 8 vCPUs (Intel Xeon).", "DD-RSH-CAM band edges of the host in our DFT code (8 atoms): 52 s on 8 vCPUs (Intel Xeon).", "HSE06 single point of a reference in our DFT code, 2 runs (2 atoms): 12 to 17 s each on 8 vCPUs (AMD EPYC).", "r²SCAN+rVV10 single point, with a search for lower states, in our DFT code, 2 runs (48 atoms): 53 to 113 s each on 8 vCPUs (AMD EPYC, Intel Xeon).", "r²SCAN+rVV10 single point of a reference in our DFT code, 2 runs (2 atoms): 4 to 5 s each on 8 vCPUs (AMD EPYC, Intel Xeon)."]}